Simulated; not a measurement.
{"subject": "Segregation of O as an interstitial to the coincidence interface of RuAl(110) with Ti(0001)", "series": ["Guests as interstitials at the coincidence interface of RuAl(110) with Ti(0001), in which the guest changes", "O as an interstitial at the interfaces of RuAl (CsCl type), in which the other material or the faces that meet changes"], "method": "Plane-wave PAW r²SCAN, at a cutoff of 540 eV, with no spin–orbit coupling, zero-point energy or entropy. The periodic cell has 192 sites and one guest for every 1.26 nm² of the interface, 9.9 Å from its images. Its size is fixed, and its second interface, whose atoms are held, is 12.8 Å away across the RuAl. The learned potential PET-MAD proposed forms at the interface from 66 starts, and from more in a second search. r²SCAN relaxed 7 of those forms, mostly the likeliest to be lowest. The perfect crystal, in a cell of 128 sites, was searched likewise. Throughout, the perfect crystal included, the guest is an added atom. It may prefer another sort of site, which isn't compared here. A guest beside a vacancy wasn't tried, and a large one may lie lower there. Nor was it tried on the sites of the Ti or inside that, where it may lie lower. Relaxations ran to 0.015 eV/Å, looser than the program's default, on 3 k-points with a Gaussian smearing of 0.25 eV. Each energy is a single point on 20 k-points, at a smearing of 0.15 eV, with a search for lower electronic states, extrapolated to no smearing. In those the program solves a few k-points and interpolates to the rest, which isn't its default, and the search's trials take a coarser mesh. The other cells' meshes are about as dense. The other methods are such single points on r²SCAN's lowest structures, scaled to their own volume of RuAl: PBEsol (510 eV, lengths × 0.9975) and RPBE (510 eV, lengths × 1.0131). Neighbours are an element's atoms up to 1.25 times as far as its nearest. A Bader charge is left out where the program warned that the basins are ill-defined. A segregation energy is a form's energy less that of the guest's lowest form in the perfect crystal, so a negative one means that the interface binds it. Whether the guest would dissolve or precipitate isn't tested.", "known_errors": "In our tests on 6 cases at interfaces, twice the area moved the lowest segregation energy by 0.04 eV on average (8% of the mean size, and at most 0.11 eV), and the change in the work of separation by 0.07 eV on average (8% of the mean size, and at most 0.18 eV). Harder searches on other potentials found a form over 0.05 eV lower, in the bulk or at the interface, in none of 20 random cases, and on the faces in 4 of 20. None of those tests had a compound wire or SiO2. An added guest in a conducting compound has many forms. ", "lab_check": "Too few measurements could be compared to pass or fail our segregation energies at interfaces. Against the only one, a loosely measured enthalpy at Al's interface with Al₂O₃, r²SCAN bound the guest too weakly, by 57% of the measured size.", "clean_interface": {"method": "r²SCAN", "surface_cells_of_wire_and_partner": [10, 18], "angle_between_their_shortest_lattice_vectors_deg": 5.3, "wire_strain_percent": 0, "partner_principal_strains_percent": [-2.2, -4.2], "wire_thickness_A": 12.8, "partner_thickness_A": 9.5, "wire_atoms_in_a_full_layer": 20, "wire_atoms_added_at_the_interface": 0, "wires_outer_layers": [{"atoms": 20, "spacing_from_the_partners_first_layer_A": 2.24}], "pairs_across_the_interface": {"Al-Ti": {"shortest_A": 2.73, "within_3.37_A": {"pairs_per_nm2": 25.4, "mean_A": 2.95}}, "Ru-Ti": {"shortest_A": 2.46, "within_3.67_A": {"pairs_per_nm2": 31.8, "mean_A": 2.91}}}, "work_of_separation_J_m2": 4.82, "work_of_parting_one_layer_within_the_wire_J_m2": 4.22, "found_by": "learned potentials' searches over translations and the number of the wire's formula units, with the lowest forms relaxed in r²SCAN. The orientation and termination were chosen, and the interface was kept sharp."}, "doubts": ["Some of these results are doubtful; see the notes after them."], "in_the_perfect_crystal": [{"form": "interstitial", "r²SCAN": {"nearest_site_of_the_clean_cell_A": 1.49, "guest_to_neighbours_A": {"Al": [1.81, 1.81], "Ru": [2.15, 2.15, 2.15, 2.15]}, "guest_Voronoi_volume_A3": 8.4, "largest_move_of_the_host_A": 0.32, "guest_Bader_charge_e": -1.45}}], "at_the_interface": [{"form": "interstitial, 1.6 Å from the plane, towards the Ti", "such_places_per_nm2": 0.79, "r²SCAN": {"nearest_site_of_the_clean_cell_A": 1.53, "guest_to_neighbours_A": {"Ti": [1.92, 1.93, 1.95, 2.13, 2.23]}, "guest_Voronoi_volume_A3": 10.1, "largest_move_of_the_host_A": 0.4, "segregation_energy_eV": -3.6}}, {"form": "interstitial, 1.5 Å from the plane, towards the Ti", "such_places_per_nm2": 0.79, "r²SCAN": {"nearest_site_of_the_clean_cell_A": 1.4, "guest_to_neighbours_A": {"Ti": [1.92, 1.94, 1.95, 2.13, 2.26]}, "guest_Voronoi_volume_A3": 10.2, "largest_move_of_the_host_A": 0.54, "segregation_energy_eV": -3.54}}, {"form": "interstitial, 1.5 Å from the plane, towards the Ti", "such_places_per_nm2": 0.79, "r²SCAN": {"nearest_site_of_the_clean_cell_A": 1.31, "guest_to_neighbours_A": {"Ti": [1.93, 1.95, 1.95, 2.12, 2.31]}, "guest_Voronoi_volume_A3": 10.3, "largest_move_of_the_host_A": 0.64, "segregation_energy_eV": -3.37}}, {"form": "interstitial, 1.6 Å from the plane, towards the Ti", "such_places_per_nm2": 0.79, "r²SCAN": {"nearest_site_of_the_clean_cell_A": 1.63, "guest_to_neighbours_A": {"Ti": [1.86, 1.88, 1.89, 1.92]}, "guest_Voronoi_volume_A3": 10.3, "largest_move_of_the_host_A": 0.24, "segregation_energy_eV": -3.05}}, {"form": "interstitial, 0.3 Å from the plane, towards the Ti", "such_places_per_nm2": 0.79, "r²SCAN": {"nearest_site_of_the_clean_cell_A": 1.84, "guest_to_neighbours_A": {"Ti": [1.93, 1.95, 1.98], "Al": [1.93], "Ru": [2.13]}, "guest_Voronoi_volume_A3": 9.0, "largest_move_of_the_host_A": 0.14, "segregation_energy_eV": -2.54}}, {"form": "interstitial, 0.3 Å from the plane, towards the Ti", "such_places_per_nm2": 0.79, "r²SCAN": {"nearest_site_of_the_clean_cell_A": 1.8, "guest_to_neighbours_A": {"Ti": [1.93, 1.95, 1.96], "Al": [1.98], "Ru": [2.1]}, "guest_Voronoi_volume_A3": 9.0, "largest_move_of_the_host_A": 0.21, "segregation_energy_eV": -2.48}}], "lowest_form": {"segregation_energy_eV": {"r²SCAN": -3.6, "PBEsol": -3.77, "RPBE": -3.5}, "agreement": "The methods agree on the sign. In r²SCAN, PBEsol and RPBE the interface binds the guest. They span 0.27 eV, or 7% of the largest."}, "cohesion": {"method": "The cell is parted between its two materials by 13 Å of vacuum, with a dipole correction, and relaxed. The change in the work of separation is the guest's energy on the faces less that in its lowest form at the interface (Rice and Wang's measure), so a positive one strengthens it and a negative one embrittles it. This is ideal brittle parting, with no plasticity, and it matters only as far as the guest gathers there. r²SCAN relaxed 6 of the potential's forms on the faces. The two materials stay joined at the cell's second interface.", "lab_check": "This sort missed its lab check, of the sign of a guest's effect on adhesion. With the guest in the lowest form that counted on either face, r²SCAN (in some cases r²SCAN+rVV10) had the right sign in 12 of 13 cases where it lowers a measured adhesion, and in 6 of 11 where it raises one (3 of 11 before we found values on oxides' faces unsound, and stopped counting them). With the guest kept on the wire's face those were 9 of 13 and 9 of 11. Most of the measurements are loose, and a bare face can be far more reactive than a real one.", "doubts": ["Some of these results are doubtful; see the notes after them."], "with_the_guest_on_the_face_of_the_wire": {"form": "added, 1.1 Å beyond the outermost plane of the face of RuAl", "r²SCAN": {"guest_to_neighbours_A": {"Al": [1.79], "Ru": [2.01, 2.01]}, "largest_move_of_the_host_A": 0.22, "change_in_work_function_eV": 0.08, "segregation_energy_eV": -2.29}, "change_in_work_of_separation_eV_per_guest": {"r²SCAN": 1.31, "PBEsol": 1.33, "RPBE": 1.0}, "at_this_coverage": {"r²SCAN": {"J_m2": 0.17, "percent_of_the_clean_work": 3.5}}, "agreement": "The methods agree on the sign. In r²SCAN, PBEsol and RPBE it raises the work of this parting, which isn't the easiest. They span 0.33 eV, or 25% of the largest."}, "with_the_guest_on_the_face_of_the_other_material": {"form": "added, 1.1 Å beyond the outermost plane of the face of Ti", "r²SCAN": {"guest_to_neighbours_A": {"Ti": [1.92, 1.92, 1.92]}, "largest_move_of_the_host_A": 0.16, "change_in_work_function_eV": 0.04, "segregation_energy_eV": -4.98}, "change_in_work_of_separation_eV_per_guest": {"r²SCAN": -1.38, "PBEsol": -1.46, "RPBE": -1.69}, "at_this_coverage": {"r²SCAN": {"J_m2": -0.18, "percent_of_the_clean_work": -3.6}}, "agreement": "The methods agree on the sign. In r²SCAN, PBEsol and RPBE it lowers the work of separation of the interface. They span 0.31 eV, or 18% of the largest."}, "notes_on_the_results": {"doubts": ["In r²SCAN, PBEsol and RPBE, on the faces, the cell without the guest is magnetic, and the guest can change its moments.", "The clean RuAl parts more easily within itself, so this isn't where the joint would break, and its own atoms may also gain by staying on the other face."]}}, "structure": {"about": "The lowest form at the interface, relaxed in r²SCAN, in Å, from the guest outwards. The interface is normal to z.", "cell": [[8.948, 4.218, 0.0], [-2.983, 12.655, 0.0], [-0.149, -0.954, 22.234]], "atoms": "O 0.00 0.00 0.00; Ti 1.16 1.45 -0.52; Ti -0.97 -1.59 -0.49; Ti -0.38 0.24 1.90; Ti -1.63 1.28 -0.45; Ti 1.74 -1.36 -0.30; Ti 2.36 0.13 2.12; Al -1.42 -0.12 -2.88; Ti 0.65 -2.35 2.09; Al 1.62 -0.06 -2.85; Ru 0.07 2.03 -2.58; Ru 0.12 -2.18 -2.57; Ti -2.21 -2.07 1.93; Ti 1.22 2.82 1.94; Ti -3.53 -1.03 -0.43; Ti 3.67 0.76 -0.39; Ti -3.24 0.62 1.84; Ti -1.56 2.88 1.92; Ti -0.08 3.81 -0.41; Ti 0.36 -3.87 -0.34; Ru -2.88 2.00 -2.51; Ru -2.89 -2.25 -2.52; Ru 3.06 -2.15 -2.43; Ru 3.08 2.07 -2.49; Ti -0.70 -1.22 4.35; Ti 3.39 -2.43 1.93; Ti 0.97 1.16 4.37; Ti -2.61 -3.80 -0.46; Ti 2.81 3.66 -0.49; Ti -4.50 1.68 -0.53; Ti -2.89 3.89 -0.34; Ru 0.11 -0.08 -4.86; Ti -1.82 1.33 4.36; Ti 3.96 2.50 1.90; Ti -1.07 -4.59 1.89; Ti 4.71 -1.87 -0.52; Ti 2.10 -1.48 4.41; Ti 3.13 -4.06 -0.31; Al -1.42 4.16 -2.82; Al -4.40 -0.07 -2.86; Al 1.53 4.15 -2.84; Al -1.32 -4.30 -2.82; Al 1.62 -4.30 -2.80; Al 4.59 -0.10 -2.84; Al -1.40 2.03 -4.81; Al 1.60 2.03 -4.80; Al -1.39 -2.19 -4.80; Al 1.61 -2.19 -4.79; Ti 1.76 -4.85 1.97; Ti -3.54 -0.97 4.30; Ti -0.02 5.34 1.84; Ru -2.89 -0.08 -4.86; Ti -0.21 3.66 4.39; Ru 3.09 -0.08 -4.85; Ti -4.44 3.22 1.98; Ti 3.79 0.93 4.37; Ti 0.42 -3.88 4.43; Ti -2.38 -3.59 4.35; Ti 2.60 3.46 4.34; Ti -3.87 -4.36 1.97; Ti 2.87 5.15 1.85; Ti 1.51 6.12 -0.57; Ru 0.09 4.14 -4.85; Ti -1.39 6.26 -0.61; Ti -1.29 -6.29 -0.58; Ru 0.12 -4.29 -4.84; Ti -2.82 5.53 1.85; Ti -4.64 1.57 4.32; Ti -3.02 3.85 4.42; Al -4.38 4.13 -2.74; Ti 4.87 -1.75 4.34; Ti -0.39 0.44 6.73; Ru 0.10 6.25 -2.62; Al -4.38 2.03 -4.80; Al 4.59 -4.28 -2.74; Ti 3.22 -4.10 4.44; Ru 0.11 -6.40 -2.63; Al 4.57 2.03 -4.80; Al 4.58 -2.19 -4.77; Ru -2.90 4.13 -4.81; Ru 3.07 4.14 -4.85; Ru -2.87 -4.30 -4.84; Ti 0.58 -2.25 6.71; Al -1.39 -0.08 -6.97; Ti 2.36 0.20 6.73; Ru 3.10 -4.28 -4.80; Al 1.59 -0.08 -6.97; Ti -5.84 4.13 -0.29; Ru 0.10 2.03 -6.91; Ti -2.14 -1.90 6.61; Ru 0.11 -2.19 -6.91; Ru 3.06 6.22 -2.57; Ti -3.20 0.65 6.66; Ru -2.85 -6.37 -2.56; Ti 1.25 2.84 6.80; Ti 1.44 6.02 4.29; Ti -2.71 -6.88 1.89; Ti -1.61 3.02 6.86; Ti -1.28 -6.22 4.31; Ru -2.89 2.03 -6.91; Ru -2.88 -2.19 -6.91; Ru 3.08 2.02 -6.91; Ru 3.10 -2.18 -6.90; Ti 1.56 -6.43 4.33; Ti 3.34 -2.52 6.74; Al -1.38 6.25 -4.83; Al 1.59 6.26 -4.82; Ti 1.63 7.68 1.98; Al -1.39 -6.41 -4.82; Ti -1.14 -4.64 6.66; Al -1.40 4.14 -6.95; Ti 4.06 2.60 6.65; Al -4.39 -0.08 -6.97; Al 1.59 4.14 -6.96; Al -1.38 -4.30 -6.96; Al 1.61 -4.30 -6.95; Al 4.59 -0.08 -6.97; Ti -5.86 4.08 4.45; Ti -0.04 5.30 6.57; Ti 1.68 -4.88 6.80; Ru -5.86 4.14 -4.78; Ti 2.86 5.10 6.58; Ti -4.50 3.18 6.88; Ru -0.05 -1.02 8.78; Ti -3.89 -4.35 6.65; Ru 0.10 -0.09 -9.07; Al -4.38 4.14 -6.93; Al 1.39 1.07 9.13; Al -1.60 1.08 9.12; Ru 0.11 6.25 -6.92; Ru 2.95 -1.04 8.79; Ru -3.05 -1.04 8.76; Al -1.40 2.02 -9.00; Al 4.58 -4.30 -6.93; Al 1.59 2.02 -9.01; Al -1.39 -2.20 -9.01; Al 1.60 -2.19 -9.01; Ru -0.08 3.14 8.87; Ru 0.11 -6.41 -6.92; Ru -2.89 -0.09 -9.07; Ru 3.09 -0.09 -9.06; Ti 4.54 -5.09 6.87; Al -1.52 -3.14 9.08; Ti 0.04 -7.17 6.61; Al 1.51 -3.15 9.12; Ru 2.90 3.12 8.81; Ru 3.08 6.25 -6.92; Ru -2.88 -6.41 -6.91; Ru -3.04 3.16 8.90; Ru 0.10 4.13 -9.05; Ru 0.11 -4.30 -9.06; Ti -2.82 -6.97 6.70; Al 4.41 1.07 9.09; Al -4.56 1.06 9.07; Ru -0.01 -5.22 8.79; Al -4.38 2.02 -9.02; Al 4.58 2.02 -9.01; Al 4.59 -2.19 -9.00; Ru -2.88 4.13 -9.04; Ru 3.08 4.13 -9.06; Ru -2.87 -4.30 -9.07; Ru 3.09 -4.30 -9.04; Al 1.44 5.27 9.03; Al -1.52 5.29 9.03; Ru -3.01 -5.27 8.75; Al 4.49 -3.16 9.12; Ru 2.98 -5.24 8.86; Al -1.38 6.24 -9.02; Al 1.59 6.24 -9.03; Al -1.38 -6.41 -9.01; Al 1.45 -1.04 11.06; Al -1.55 -1.05 11.05; Ru 0.08 2.02 -11.11; Ru -0.04 -3.15 11.10; Ru 2.94 1.07 11.11; Ru -3.05 1.06 11.10; Al 1.44 3.17 11.07; Al -1.55 3.18 11.10; Ru 3.11 -2.20 -11.11; Al -1.48 -7.37 9.08; Ru -3.03 -3.15 11.09; Ru 2.96 7.39 8.90; Al 4.44 -1.04 11.05; Al -4.53 -1.05 11.05; Ru -0.04 5.29 11.07; Al -1.52 -5.25 11.05; Al 1.46 -5.26 11.07; Al -4.52 3.18 11.11; Ru 2.92 5.28 11.08; Ru 3.09 8.35 -9.04; Al 4.44 -5.26 11.10; Ru -0.03 -7.36 11.09; Ru -3.00 -7.36 11.11"}, "notes_on_the_results": {"doubts": ["A form at the interface that relaxed about 1.5 eV lower isn't counted, since in it the guest had moved into a grain.", "In its lowest form at the interface the guest has slipped into or just under the first layer of the Ti, and deeper places there may be lower still."]}, "run_times": ["relaxations with the learned potential PET-MAD, which propose the guest's sites, 4 runs (128 to 192 atoms): 149 to 570 s each on 16 vCPUs (AMD EPYC, Intel Xeon).", "r²SCAN relaxation, 2 runs (128 to 129 atoms): 155 to 159 s each on 8 vCPUs (AMD EPYC).", "r²SCAN single point, with a search for lower electronic states, in the DFT code, 6 runs (128 to 193 atoms): 33 to 588 s each on one H100.", "r²SCAN single point, with a search for lower electronic states, in the DFT code (129 atoms): 36 s on one H200.", "PBEsol stresses of the perfect crystal, for its lattice, in the DFT code (2 atoms): 5 s on 16 vCPUs (AMD EPYC).", "PBEsol single point, with a search for lower electronic states, in the DFT code, 2 runs (128 to 129 atoms): 21 to 25 s each on one H200.", "RPBE stresses of the perfect crystal, for its lattice, in the DFT code (2 atoms): 5 s on 16 vCPUs (AMD EPYC).", "RPBE single point, with a search for lower electronic states, in the DFT code, 2 runs (128 to 129 atoms): 22 to 24 s each on one H200.", "r²SCAN relaxation, 9 runs (192 to 193 atoms): 265 to 1,354 s each on 16 vCPUs (AMD EPYC, AMD EPYC 9755, Intel Xeon).", "r²SCAN single point, with a search for lower electronic states, in the DFT code, in which at least one calculation stopped for want of memory, 6 runs: 123 to 467 s each on 16 vCPUs (AMD EPYC, Intel Xeon).", "r²SCAN single point, with a search for lower electronic states, in the DFT code, 6 runs (192 to 193 atoms): 1,110 to 2,735 s each on 32 vCPUs (AMD EPYC, AMD EPYC 9755, Intel Xeon).", "r²SCAN relaxation, 9 runs (192 to 193 atoms): 17 to 115 s each on one H100.", "PBEsol single point, with a search for lower electronic states, in the DFT code, 5 runs (192 to 193 atoms): 34 to 84 s each on one H100.", "PBEsol single point, with a search for lower electronic states, in the DFT code (192 atoms): 638 s on 16 vCPUs (AMD EPYC).", "RPBE single point, with a search for lower electronic states, in the DFT code, 5 runs (192 to 193 atoms): 44 to 74 s each on one H100.", "RPBE single point, with a search for lower electronic states, in the DFT code (192 atoms): 1,382 s on 16 vCPUs (Intel Xeon).", "r²SCAN relaxation, in which at least one calculation stopped for want of memory, 5 runs: 734 to 2,155 s each on 16 vCPUs (AMD EPYC 9755, Intel Xeon).", "r²SCAN relaxation, 2 runs (192 to 193 atoms): 1,552 to 2,560 s each on 32 vCPUs (AMD EPYC 9755, Intel Xeon)."]}